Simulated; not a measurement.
{"formula": "Mg2Ir2Zn", "space_group": "P4/mbm", "property": "optical response and colour of a metal", "method": {"name": "r²SCAN", "program": "dft", "known_error": "In our tests on 21 metals, its reflectance near 633 nm missed the measured one by 4 percentage points in the median, but by 19 to 28 in copper, TiN and AuAl₂, and in an earlier test by 38 in VN."}, "notes": ["The spectrum is that of independent particles, without local fields or spin–orbit coupling. The free electrons' damping isn't calculated, but taken as 0.1 eV. The transitions between bands are smeared by 0.1 eV, and their lifetimes, which would smooth peaks and dips, are left out.", "A reflectance is a flat surface's at normal incidence, and the colour is that of its mirror reflection in daylight. They and ε are means over polarisations. The film is free-standing and has that mean ε, and the sunlight is AM1.5G. The sphere is far smaller than the wavelength, and a value for a range is a mean over photon energy.", "These are the figures of the magnetic order that is given, and can change much with that order. The plasma energy and colour can be far off if the moments are false.", "The lowest plasmon is taken as the first energy at which ε₁ rises through zero with an ε₂ under 2, or under 5 if that zero is sharp. The strongest peak of energy loss can lie far higher. Over 8 eV ε₁ often grazes zero, so the plasmon can be many eV wide, and another zero could have counted. Its energy hasn't been tested against measurement."], "caution": "The crystal's structure or ground state is in some doubt; see the notes after the results.", "values": {"unscreened_plasma_energy_of_free_electrons_eV": 3.81, "least_unscreened_plasma_energy_over_polarisations_eV": 2.79, "polarisation_of_plasmon_and_onset": "along c", "lowest_plasmon_eV": 14.66, "interband_onset_eV": null, "reflectance_percent": {"450 nm": 50, "550 nm": 60, "633 nm": 59, "650 nm": 57}, "permittivity_at_633_nm": {"ε1": 6.4, "ε2": 29}, "interband_ε2": {"0.5 eV": 4.2, "0.75 eV": 2.3, "1 eV": 5.5, "1.25 eV": 12, "1.5 eV": 23, "2 eV": 29, "3 eV": 13, "5 eV": 8.1}, "colour_CIELAB": {"L*": 81, "a*": -2, "b*": 8, "C*": 9}, "sunlight_absorbed_by_an_opaque_piece_percent": 47, "daylight_through_a_10_nm_film_percent": 21, "width_of_hyperbolic_range_eV": 0.45, "absorption_of_a_small_sphere_in_water_um2_per_um3": {"400 to 700 nm": 17, "700 to 1350 nm": 4.3}, "mean_interband_ε2_from_800_to_2500_nm": 8.8}, "structure": {"cell": {"a": 6.391, "c": 4.05}, "sites": [["Mg", "4g", 0.1662, 0.6662, 0], ["Ir", "4h", 0.3624, 0.8624, 0.5], ["Zn", "2b", 0, 0, 0.5]], "relaxed_in": "r²SCAN", "starting_structure": "a calculated one from the Alexandria database"}, "ground_state": {"method": "r²SCAN", "program": "dft", "energy_above_hull_meV_per_atom": 56, "magnetic_order": "ferromagnetic", "kind_of_order_is_decided_in_this_method": false}, "notes_on_the_results": {"notes": ["The free electrons' plasma energy is 3.81 eV (2.8 across c and 5.3 along c). The plasmon is given for light polarised along c, where the crystal conducts best. That polarisation's ε₁ first rises through zero at 1.21 eV, but with an ε₂ of 7.8 that is too damped to count as a plasmon. The lowest zero that is sharp, or has little loss, is the plasmon at 14.66 eV.", "Up to 8 eV, the mean ε₂ of the transitions between bands has a local peak of 29 at 2.0 eV. For light polarised along c, the ε₂ of the transitions between bands is already over 1 at 0.3 eV, the lowest energy that is looked at, so no onset is given. A clear window, in which it stays under 1 just above the plasmon, is looked for only where the plasmon lies under 5 eV.", "At 633 nm, by axis, ε is 13 + 30i across c and −7.6 + 27i along c. Depending on the polarisation, it reflects 56% across c and 64% along c, a contrast of 8 points.", "The absorption of a small sphere of it in water has no strong, clear peak between 0.5 and 5 eV, but rises to 53 μm² per μm³ by 5 eV. The sphere's plasmon needs ε₁ near −3.5 and a small ε₂.", "From 0.65 eV to 1.10 eV the crystal is hyperbolic: ε₁ is negative for one polarisation and positive for another, and in both larger in size than ε₂. The loss matters least at 0.84 eV, where ε is 17 + 5.1i across c and −30 + 7.1i along c. Its lower end is set by the positive ε₁, and just beyond it ε is 3.9 + 4.7i across c. Its upper end is set by the negative ε₁, and just beyond it ε is −6.2 + 6.7i along c.", "The remaining notes are on the crystal's structure and ground state.", "The magnetic order is undecided, since the lowest states are too close to rank with confidence. DFT often gives a metal weak moments that the real one lacks, so this one's may not be real."]}, "run_times": {"this_property": ["r²SCAN single point with independent-particle optics (10 atoms, 512 k-points, 138 bands, k·p interpolation between the k-points, spin-polarised): 3.3 min on 4 vCPUs (AMD EPYC)."]}}